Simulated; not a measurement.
{"formula": "LiSbF6", "space_group": "R-3", "property": "band gap", "method": {"name": "HSE06, without phonons or spin–orbit coupling, but for the values that name the coupling", "program": "dft"}, "notes": ["The change that spin–orbit coupling makes to the gap is from HSE06 made self-consistent with it.", "Coordinates of k are in the reciprocal axes of the conventional cell."], "caution": "The crystal's structure or ground state is in some doubt; see the notes after the results.", "structure": {"cell": {"a": 5.09, "c": 13.609}, "sites": [["Li", "3a", 0, 0, 0], ["Sb", "3b", 0, 0, 0.5], ["F", "18f", 0.0113, 0.3856, 0.2471]], "relaxed_in": "r²SCAN", "starting_structure": "a calculated one from the Materials Project"}, "values": {"band_gap_eV": 7.76, "gap_type": "direct", "valence_top_at": "Γ", "conduction_bottom_at": "Γ", "least_direct_gap_eV": 7.76, "band_gap_with_spin_orbit_eV": 7.76, "least_direct_gap_with_spin_orbit_eV": 7.76}, "ground_state": {"method": "r²SCAN", "program": "dft", "energy_above_hull_meV_per_atom": 0, "band_gap_eV": 6.25, "band_gap_with_spin_orbit_eV": 6.25, "magnetic_order": "none"}, "notes_on_the_results": {"notes": ["The valence bands are as high at the zone-boundary point k = (0, 0.5, 1), to within 0.01 eV.", "The remaining notes are on the crystal's structure and ground state.", "Learned potentials relaxed some other structures of this formula and put them higher, and DFT didn't calculate them, so one may still be lower."], "on_the_method": {"known_error": "In our tests on 19 halides to which it gave over 6 eV, HSE06 was 2 eV narrower than the measured gap on average."}}, "run_times": {"this_property": ["HSE06 single point with band energies, 2 runs (8 atoms, bands at 1 k-point): 4 s (50 k-points) and 8 s (4×4×4 k-mesh) on 16 vCPUs (AMD EPYC).", "HSE06+SOC single point with band energies (8 atoms, 50 k-points, bands at 1 k-point): 30 s on 16 vCPUs (AMD EPYC).", "Together these used 11 vCPU-minutes."]}}